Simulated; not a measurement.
{"formula": "La2NiTiO6", "space_group": "P2_1/c", "property": "effective masses", "method": {"name": "r²SCAN+U without spin–orbit coupling or phonons, as the bare bands' conductivity masses, averaged over each edge's carriers at 300 K", "program": "The DFT code and BoltzTraP2 26.3.1"}, "notes": ["A carrier's mass is the harmonic mean over directions.", "The distance to the next band is the least at one k-point, among the states within 0.1 eV of the edge.", "The moments are held in their order, which a real crystal may have lost at 300 K. Another order, even of nearly the same energy, can halve or double a heavy mass.", "These masses can depend strongly on the U, and with the same U two codes differed by a quarter in one of our tests. Real carriers in such a crystal may hop as small polarons, which are left out.", "The remaining notes are on the crystal's structure and ground state.", "In our tests on oxides of divalent Mn or Ni, the gap in r²SCAN with a U was mostly too narrow, by up to 1.8 eV.", "r²SCAN+U can choose the wrong magnetic order, or give one to a crystal that really has none."], "caution": "Some of these results are doubtful; see the notes after them.", "values": {"electron_mass_mₑ": 7.1, "electron_masses_by_direction_mₑ": {"along b": 4.0, "at 9° from the normal to the ab plane": 8.8, "at 9° from a": 17}, "electron_density_of_states_mass_mₑ": 9.9, "effective_density_of_conduction_states_at_300_K_per_cm3": 7.8e+20, "distance_to_the_next_conduction_band_of_its_spin_eV": 0.0, "hole_mass_mₑ": 6.7, "hole_masses_by_direction_mₑ": {"along b": 6.1, "at 15° from the normal to the ab plane": 6.6, "at 15° from a": 7.7}, "hole_density_of_states_mass_mₑ": 11, "effective_density_of_valence_states_at_300_K_per_cm3": 9e+20, "distance_to_the_next_valence_band_of_its_spin_eV": 0.0}, "structure": {"cell": {"a": 5.552, "b": 5.587, "c": 9.622, "beta": 125.28}, "sites": [["La", "4e", 0.2422, 0.0351, 0.7492], ["Ni", "2a", 0, 0, 0], ["Ti", "2d", 0.5, 0, 0.5], ["O", "4e", 0.181, 0.2068, 0.4596], ["O", "4e", 0.2521, 0.72, 0.4578], ["O", "4e", 0.3349, 0.0174, 0.2571]], "relaxed_in": "r²SCAN+U (U = 2.4 eV on Ni and 1.4 eV on Ti)", "starting_structure": "a calculated one from the Open Quantum Materials Database"}, "ground_state": {"method": "r²SCAN+U", "program": "dft", "energy_above_hull_meV_per_atom": 0, "magnetic_order": "antiferromagnetic"}, "notes_on_the_results": {"notes": ["Two bands of one spin meet at the valence top.", "The magnetic cell is twice as large as the crystal's primitive cell. That folds the bands, so the next band can be the same one, brought from another wavevector."], "on_the_method": {"known_error": "We have no test on magnets or on bands as narrow as its electrons' and holes', whose masses depend strongly on the functional and the U, and whose real carriers often hop as small polarons."}}, "run_times": {"this_property": ["r²SCAN+U single point with band energies, 9 runs (40 atoms, 80 k-points, spin-polarised): from 60 s (bands at 1 k-point) to 12 min (bands at 118 k-points) on 16 vCPUs, summing to 39 min.", "BoltzTraP2, band interpolation and Boltzmann transport (40 atoms, 40 bands, 376 irreducible k-points): 9 s on 4 vCPUs (AMD EPYC).", "Together these used 10 vCPU-hours."]}}